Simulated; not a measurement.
{"step": "Ir(Me-amd)(CO)* → Ir(CO)* + Me-amd*", "abbreviations": {"Me-amd": "N,N'-dimethylacetamidinate, C4H9N2"}, "face": "IrAl(110)", "about": "Part of a network of reactions for the thermal atomic layer deposition of IrAl on itself. The slab was cut from the crystal at rev-vdW-DF2's lattice (a = 3.006 Å), and is 6.5 Å thick, with its lowest 50% of atoms held and Al and Ir outermost. In rev-vdW-DF2 it had the lowest surface energy, by only 1 to 3%, of 8 endings of 5 low-index faces that aren't polar, each in its smallest cell, at chemical potentials midway between those of the film's equilibria with its two neighbouring solids. In rev-vdW-DF2's tests of this slab with Cl, CO and an adatom, a finer k-mesh than the energies' moved an energy of adsorption by up to 0.04 eV (2.2%), a wider cell (where the site was the same) by 0.02 eV (1.0%), and more held layers by 0.08 eV (4.1%), where the percentages are of those energies' mean size.", "method": "Plane-wave PAW DFT in our DFT code. rev-vdW-DF2 made the structures and vibrations, from starts that learned potentials proposed, and r²SCAN+rVV10, optB88-vdW and RPBE are single points on those structures. optB88-vdW is close kin to rev-vdW-DF2, so their agreement shows little, and RPBE has no dispersion, so it binds large fragments too weakly. A star marks what is adsorbed. Each fragment is alone in its cell on a clean face, where a film that grows is crowded and rough. Energies are electronic, with no zero-point energy unless they say so. The slab is Al32Ir32, with its lowest 32 atoms held, in a cell of 1.02 nm² by 25 Å, with a dipole correction. Its k-mesh is 2×2 shifted for structures and 3×3 for energies, which are extrapolated from a Gaussian smearing of 0.2 eV. Each energy had a search for lower electronic states. rev-vdW-DF2's also tested for a magnet, and the other methods have spin only where it found one. Wavenumbers are with the slab held still, so by the reduced mass the stretch of a bond to one of its atoms is too low, by up to about half where that atom is much the lighter. Reactants and products are each at their lowest found, and apart, from runs that aren't among those timed here. Atoms count as bonded within 1.22 times the sum of their covalent radii plus 0.1 Å, and hollows of different stacking aren't told apart.", "search": "The learned potential PET-MAD began 32 scans, and refined the lowest, which it also tried at 24 other places. Another learned potential climbed from 32 copies of the lowest tops. DFT tried 3 of the lowest paths, and a lower one may exist. Moves between sites and conformers are taken to be faster than the step. One calculator jumped between all these structures, which is the likely cause of any warning on its trajectory's energy.", "known_errors": ["Against 15 barriers of small molecules on Ru, Rh, Ir and NiAl, derived from measurements (three are those of functionals that match molecular beams, one of them RPBE), the mean absolute error was 0.41 eV (46% of the mean size) in rev-vdW-DF2, 0.50 (55%) in r²SCAN+rVV10, 0.35 (39%) in optB88-vdW and 0.16 (18%) in RPBE. On average rev-vdW-DF2 put the 7 from the gas 0.56 eV (77%) too low, the 5 splittings on the surface 0.29 eV (31%) too low and the 3 recombinations 0.28 eV (22%) too high. In rev-vdW-DF2, 29 differences between them of over 0.2 eV (0.87 on average) were 58% off, and 86% had the right sign. So rev-vdW-DF2 missed our pass mark (0.2 eV and 25%, with differences under 50% off and 85% right in sign). RPBE met it. Trends between faces are barely tested. No measured case had a halogen, a precursor or a large ligand, or was on Mo or a silicide.", "In all 26 whole reactions that were checked against tabulated enthalpies (of metal halides, carbonyls and RuO₄), all four methods put the way from the gaseous precursor to the film too far uphill, by a mean 1.6 to 1.9 eV a molecule (47% to 57% of the mean size). Their spread doesn't show this error, and how it's shared among the steps is unknown.", "A random 162 steps were searched again on PET-MAD alone, about three times as hard and from another seed. In rev-vdW-DF2 its top was over 0.1 eV lower (about 14% of a typical barrier) in 24, and that much higher in 11. Only 10 of the lower ones were converged saddles that lead to the products, and those were at most 0.5 eV lower.", "As a test of the program alone, VASP made r²SCAN+rVV10 single points on the same structures for 1099 steps of smaller fragments without spin. Its barriers differed from our DFT code's by a mean 0.004 eV (0.6% of their mean size), and by at most 0.03."], "outcome": "The top is a saddle that was converged on DFT's forces, with a negative curvature along its mode. DFT relaxations from its two sides gave the structures before and after it. Those could stop at 0.05 eV/Å, so either may be a shelf and no true minimum.", "top_above_the_reactants_eV": {"rev-vdW-DF2": 0.5, "r²SCAN+rVV10": 0.55, "optB88-vdW": 0.47, "RPBE": 0.45, "range": "0.10 eV, 20% of their mean size (0.08 eV without RPBE)"}, "reaction_energy_eV": {"rev-vdW-DF2": 0.44, "r²SCAN+rVV10": 0.51, "optB88-vdW": 0.42, "RPBE": 0.2, "range": "0.31 eV, 79% of their mean size (0.09 eV without RPBE)", "signs": "agree"}, "rates": {"about": "By transition-state theory, at kT/h over the highest in free energy of the top and the two sides, with no tunnelling, diffusion or count of equivalent paths. Where two fragments meet, a constant is per site, and is to be multiplied by both coverages. The adsorbate's atoms vibrate harmonically on a rigid slab, with imaginary modes and those under 50 cm⁻¹ raised to that, which understates the entropy of what is loosely bound.", "°C": [200, 300, 400], "forward": {"rev-vdW-DF2_zero_point_change_to_the_top_eV": -0.02, "rev-vdW-DF2_prefactor_over_the_top_at_300_°C_per_s": "5.8e+12", "log10_rate_constant_per_s": {"rev-vdW-DF2": [7.7, 8.6, 9.2], "r²SCAN+rVV10": [7.2, 8.2, 8.9], "optB88-vdW": [8.0, 8.9, 9.5], "RPBE": [8.1, 9.0, 9.6], "range": [0.9, 0.8, 0.7], "range_without_RPBE": [0.8, 0.7, 0.6]}}, "backward": {"rev-vdW-DF2_zero_point_change_to_the_top_eV": -0.02, "rev-vdW-DF2_prefactor_over_the_top_at_300_°C_per_s": "1.6e+12", "log10_rate_constant_per_s": {"rev-vdW-DF2": [11.8, 11.9, 11.9], "r²SCAN+rVV10": [12.0, 12.1, 12.1], "optB88-vdW": [11.9, 12.0, 12.0], "RPBE": [9.7, 10.1, 10.4], "range": [2.3, 2.0, 1.7], "range_without_RPBE": [0.2, 0.2, 0.2]}}}, "in_rev-vdW-DF2": {"apart": {"Ir(Me-amd)(CO)*": "Ir to 2 Al and 2 Ir; N to 1 Ir (×2)", "Ir(CO)*": "Ir to 2 Al and 2 Ir", "Me-amd*": "N to 1 Ir (×2)"}, "along_the_path": {"before": {"eV_against_the_top_on_the_structures_mesh": -0.5, "parting_Ir1–N6_Å": 2.13, "bonded": "Ir to 2 Al and 2 Ir; N to 1 Ir (×2)"}, "top": {"eV_against_the_top_on_the_structures_mesh": 0.0, "parting_Ir1–N6_Å": 2.89, "bonded": "Ir to 2 Al and 2 Ir; N to 1 Ir (×2)"}, "after": {"eV_against_the_top_on_the_structures_mesh": -0.14, "parting_Ir1–N6_Å": 3.39, "bonded": "Ir to 2 Al and 2 Ir; N to 1 Al and 1 Ir; N to 1 Ir"}}, "at_the_top": {"bonds_to_the_slab_Å": {"Ir1–Al(s)": [2.41, 2.41], "Ir1–Ir(s)": [2.73, 2.83], "N6–Ir(s)": [2.19], "N12–Ir(s)": [2.1]}, "own_bonds_Å": {"C2–N6": 1.47, "N6–C7": 1.37, "C7–C8": 1.51, "C7–N12": 1.33, "N12–C13": 1.47, "Ir1–C17": 1.84, "C17–O18": 1.17}, "bader_charge_e": -1.4, "bader_charges_e": {"Ir1": -0.73, "C2": 0.32, "N6": -1.11, "C7": 0.96, "C8": 0.02, "N12": -1.08, "C13": 0.31, "C17": 0.87, "O18": -1.14}, "work_function_eV": {"clean": 5.22, "with_it": 4.21}, "d_band_centre_of_the_bonded_atoms_when_clean_eV": -1.69, "largest_move_of_a_slab_atom_Å": 0.22, "wavenumbers_cm-1": "136i 44 62 66 91 113 117 120 130 146 185 192 217 256 271 292 405 461 467 476 517 521 535 618 800 961 1000 1020 1075 1083 1095 1123 1133 1318 1353 1376 1401 1411 1416 1424 1438 1450 1471 1488 1939 2877 2888 2947 2949 2964 2997 3013 3032 3063", "structure_Å": "Ir1 0.00 0.00 1.66; C2 3.07 -1.52 2.72; H3 4.02 -1.64 2.16; H4 3.22 -2.06 3.66; H5 2.93 -0.44 2.91; N6 1.98 -2.09 1.91; C7 0.99 -2.75 2.59; C8 0.88 -2.57 4.09; H9 1.41 -3.36 4.64; H10 1.29 -1.60 4.40; H11 -0.17 -2.60 4.40; N12 0.15 -3.57 1.97; C13 -0.81 -4.32 2.78; H14 -0.35 -4.70 3.71; H15 -1.69 -3.69 3.04; H16 -1.16 -5.18 2.20; C17 -1.14 0.87 2.82; O18 -1.88 1.44 3.52; Al(s) 1.01 1.38 -0.04; Al(s) -1.01 -1.33 -0.08; Ir(s) 1.66 -1.27 -0.10; Ir(s) -1.72 1.23 -0.21; Ir(s) 0.03 -3.71 -0.12"}}, "run_times": ["a search for a fragment's poses with the learned potential PET-MAD (82 atoms): 901 s on 16 vCPUs (AMD EPYC).", "a search for a step's saddles with the learned potential PET-MAD (82 atoms): 681 s on 16 vCPUs (Intel Xeon).", "rev-vdW-DF2 search for a saddle and its ends in our DFT code, with the learned potential PET-MAD choosing the steps (82 atoms): 496 s on 16 vCPUs (AMD EPYC).", "rev-vdW-DF2 relaxation of a slab in our DFT code (64 atoms): 18 s on 16 vCPUs (AMD EPYC).", "rev-vdW-DF2 single point on a slab in our DFT code, with a search for lower electronic states, 3 runs (64 to 82 atoms): 13 to 175 s each on 16 vCPUs (AMD EPYC).", "r²SCAN+rVV10 single point on a slab in our DFT code, with a search for lower electronic states, 2 runs (64 to 82 atoms): 79 to 100 s each on 16 vCPUs (AMD EPYC).", "optB88-vdW single point on a slab in our DFT code, with a search for lower electronic states, 2 runs (64 to 82 atoms): 30 to 116 s each on 16 vCPUs (AMD EPYC, Intel Xeon).", "RPBE single point on a slab in our DFT code, with a search for lower electronic states, 2 runs (64 to 82 atoms): 19 to 26 s each on 16 vCPUs (AMD EPYC).", "searches for saddles and their ends with a learned potential, and not DFT (82 atoms): 26 s on one shared H100.", "rev-vdW-DF2 force constants of an adsorbate by finite differences in our DFT code, 3 runs (82 atoms): 451 to 990 s each on 16 vCPUs (AMD EPYC, Intel Xeon)."]}